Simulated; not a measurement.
{"property": "adsorption energy", "adsorbate": "CO", "adsorbate_name": "carbon monoxide", "adsorbate_formula": "CO", "surface": "Pt(111), with a quarter layer of O in fcc hollows (2×2)", "series": ["Adsorption of CO on metals with adsorbed O, changing the metal, with its usual cover of O"], "definition": "The energy of the slab with one adsorbate, less those of the relaxed clean slab and the free adsorbate, so that a negative one means binding. It has no zero-point, thermal or spin–orbit term.", "method": "Plane-wave PAW DFT, with a dipole correction and Gaussian smearing of 0.2 eV, extrapolated to none. r²SCAN+rVV10 relaxed the slabs at a cutoff of 570 eV with a shifted 2×2 mesh, and their energies are single points with a Γ-centred 3×3 mesh. rev-vdW-DF2, vdW-DF2 and RPBE each relaxed the lowest structure and its references again, with no search of its own (so a looser form may be lower in it) and with the slab scaled to its own lattice, at 510 eV (570 for vdW-DF2). The free adsorbate is in a box, at Γ with 0.01 eV of smearing. The DFT code's cutoffs are the middle of a smooth edge, and its single points have its search for lower electronic states. The slab's runs have no spin.", "slab": "The slab was cut from the bulk crystal, with 4 atomic layers. The lowest 2 are held at the bulk's places. Its cell has 64 Pt and 4 O, and one adsorbate on one side, which is 0.94 per nm².", "search": "The learned potential PET-MAD with D3 and another learned potential proposed poses from 208 starts and 24 further moves. DFT took a few steps in 13 trials, and went on to relax 6. The search was for the whole molecule, and didn't look for its reactions, whose products may lie much lower. Starts were put in contact, so a barrier may lie between the gas and a structure here.", "known_errors": "This sort of face wasn't checked against measurements. On others r²SCAN+rVV10 mostly bound small adsorbates too strongly, with mean errors of 23% for atoms, radicals and CO on bare metals, 31% for other molecules there and 41% on bare conducting compounds. Against the RPA on its own structures, on Cu, Ru, Mo and TiN, r²SCAN+rVV10 bound molecules more strongly by 0.42 eV on average (44%, in 38 cases), and atoms and radicals by 0.45 eV (12%, in 17). rev-vdW-DF2 did so by 21% and 13%. In 70 random cases, two searches that were at least as thorough as this one differed by over 0.05 eV in five (by up to 1.2 eV, or about 50%), and in a sixth only one of them found a minimum with the molecule whole. So a lower structure is missed in a few per cent or more. In 25 cases, 1.3 to 2 times the area moved the energy by 0.02 eV on average (1%), and 0.19 at most. On ten metallic faces two more held layers moved CO's and O's energies by 0.06 eV on average (2%), and by 0.13 at most.", "notes": ["This structure is in effect bent CO2, with one of the surface's O."], "doubts": ["Some of these results are doubtful; see the notes after them."], "adsorption_energy_eV": {"r²SCAN+rVV10": -1.84, "rev-vdW-DF2": -1.72, "vdW-DF2": null, "RPBE": -1.36}, "why_null": {"vdW-DF2": "It didn't keep this form in that functional. It has become CO2 (with O from the slab, with no bond to the surface). Within the slab 3 Pt–O bonds opened."}, "agreement": "The 3 functionals agree on the sign. They span 0.48 eV, or 26% of r²SCAN+rVV10's value.", "lower_product_from_another_start": {"about": "So in r²SCAN+rVV10 the whole adsorbate is at best metastable. The barrier to this wasn't calculated and may be high, and other products may lie lower.", "binding": "It has become CO2 (with O from the slab, with no bond to the surface). Within the slab 3 Pt–O bonds opened.", "energy_from_the_same_zero_eV": {"r²SCAN+rVV10": -2.23, "rev-vdW-DF2": -2.16, "vdW-DF2": -1.86, "RPBE": -2.25}}, "in_r²SCAN+rVV10": {"geometry": {"about": "A bond here is a distance within 0.4 Å of the sum of two covalent radii, or 0.3 Å with H.", "binding": "Its C is bonded to 1 O and 1 Pt of the surface. Within the slab 2 Pt–O bonds opened.", "bonds_to_the_surface": {"adsorbate C to surface O (which had bonds to 3 Pt)": {"ang": [1.28], "bond_index_ICOBI": [1.3]}, "adsorbate C to surface Pt (which had 1 O among its neighbours)": {"ang": [2.07], "bond_index_ICOBI": [0.55]}}, "height_of_its_lowest_C_over_the_outermost_O_ang": 0.68, "its_most_changed_bonds_free_and_adsorbed_ang": {"C–O": [[1.126, 1.194]]}, "largest_move_in_the_slab_but_for_H_ang": {"O": 1.36}, "shortest_distance_to_its_periodic_images_ang": 10.34}, "parts_of_the_energy_eV": {"straining_the_slab": 2.3, "straining_the_adsorbate": 0.24, "joining_the_two_in_those_shapes": -4.38}, "rVV10's_term_within_the_whole_eV": -0.14, "bader_charges_e": {"net_on_the_adsorbate's_atoms": 0.66, "at_its_closest_bonds_before_and_after": {"surface O (which had bonds to 3 Pt)": [-0.74, -1.04], "adsorbate C": [1.21, 1.78], "surface Pt (which had 1 O among its neighbours)": [0.24, 0.07]}}, "dipole_of_the_free_adsorbate_debye": 0.18, "work_function_clean_and_covered_eV": [5.89, 6.37], "d_band_centre_of_the_clean_site_from_the_fermi_level_eV": {"Pt": -2.85}, "vibrations": {"about": "Harmonic and unscaled. The slab is fixed but for atoms bonded to the adsorbate (unless 6.5 or more times as heavy as their partner), so some modes are partly the slab's. The zero-point change is with all of it fixed. The adsorbed list has only modes with over 12% of their kinetic energy on the adsorbate. Modes against the surface are rough, and those under 100 cm⁻¹ aren't listed.", "free_per_cm": [2196], "adsorbed_per_cm": [1790, 1103, 711, 582, 343, 275, 163], "change_of_zero_point_energy_on_adsorption_eV": 0.11}, "other_relaxed_structures": [{"binding": "Its C is bonded to 1 Pt of the surface.", "closest_bonds": ["adsorbate C to surface Pt, 1.85 Å"], "energy_from_the_same_zero_eV": -1.83}, {"binding": "Its C is bonded to 1 O and 1 Pt of the surface. Within the slab 2 Pt–O bonds opened.", "closest_bonds": ["adsorbate C to surface O (which had bonds to 3 Pt), 1.28 Å", "adsorbate C to surface Pt, 2.07 Å"], "energy_from_the_same_zero_eV": -1.77}], "structure": {"about": "In Å, from the slab's nearest atom, with z along the outward normal.", "cell_ang": [[11.102, 0.0, 0.0], [-5.551, 9.615, 0.0], [0.0, 0.0, 25.0]], "adsorbate": ["C -1.28 -0.02 0.01", "O -2.08 -0.06 0.90"], "nearest_atoms_of_the_slab": ["O 0.00 0.00 0.00", "Pt -2.05 0.06 -1.91", "Pt 0.66 0.07 -1.97", "Pt -0.71 -2.32 -2.11", "Pt -0.70 2.48 -2.14", "Pt -3.45 -2.32 -2.11", "Pt -3.48 2.40 -2.03", "Pt -4.78 0.11 -2.01", "Pt -0.75 0.88 -4.37", "O -6.24 -0.73 -0.88"]}}, "as_the_other_functionals_relaxed_it": {"rev-vdW-DF2": {"lattice_longer_by_percent": 0.7, "bond_from_its_C_to_O_ang": 1.29}, "RPBE": {"lattice_longer_by_percent": 1.7, "bond_from_its_C_to_O_ang": 1.29}}, "orbital_levels_from_the_vacuum_eV": {"about": "An empty level within 1.2 eV of the vacuum is left out.", "r²SCAN+rVV10": {"free_adsorbate": {"highest_filled": -9.43, "lowest_empty": -1.61}}}, "notes_on_the_results": {"doubts": ["In vdW-DF2 the lower product moved an atom of the slab by 4.4 Å, against 3.7 in r²SCAN+rVV10, and opened 3 bonds in all, against 3, so that value may be for another structure.", "In RPBE the lower product moved an atom of the slab by 5.6 Å, against 3.7 in r²SCAN+rVV10, and opened 3 bonds in all, against 3, so that value may be for another structure."]}, "runs_below": "They are those on the slab with its adsorbate, and any that ran out of memory. The references' had like inputs, and are left out with their warnings. The first steps were stopped after six on purpose, which the DFT code can call a failure.", "run_times": ["relaxations with a learned potential, and not DFT (70 atoms): 18 s on one shared H100.", "search for poses with the learned potential PET-MAD-S 1.6.0 and D3 (70 atoms): 535 s on 16 vCPUs (Intel Xeon).", "r²SCAN+rVV10 first steps from several poses in the DFT code, 4 runs (70 atoms): 448 to 1,217 s each on 8 vCPUs (AMD EPYC, Intel Xeon).", "r²SCAN+rVV10 relaxation, 3 runs (70 atoms): 77 to 226 s each on 8 vCPUs (AMD EPYC).", "r²SCAN+rVV10 forces at displaced structures, for vibrations, in the DFT code (70 atoms): 2,017 s on 8 vCPUs (AMD EPYC).", "r²SCAN+rVV10 single point, 4 runs (70 atoms): 380 to 778 s each on 8 vCPUs (AMD EPYC, Intel Xeon).", "rev-vdW-DF2 relaxation, 2 runs (70 atoms): 206 to 651 s each on 8 vCPUs (Intel Xeon).", "rev-vdW-DF2 single point, 2 runs (70 atoms): 98 to 177 s each on 8 vCPUs (AMD EPYC, Intel Xeon).", "vdW-DF2 relaxation, 2 runs (70 atoms): 505 to 2,268 s each on 8 vCPUs (Intel Xeon).", "vdW-DF2 single point, 2 runs (70 atoms): 166 to 195 s each on 8 vCPUs (Intel Xeon).", "RPBE relaxation, 2 runs (70 atoms): 173 to 455 s each on 8 vCPUs (Intel Xeon).", "RPBE single point, 2 runs (70 atoms): 110 to 162 s each on 8 vCPUs (AMD EPYC, Intel Xeon)."]}